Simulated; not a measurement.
{"formula": "C11H10O3", "space_group": "P2_1", "property": "Bader charges", "method": {"name": "r²SCAN+rVV10, with Bader's analysis of the density", "program": "our DFT code", "known_error": "In our tests on over 100 crystals, our DFT code's and VASP's mean charges of an element differed by 0.01 e in the median, and by about 0.3 e at most, in perchlorates, where our DFT code's match a calculation with all the electrons."}, "notes": ["Sites are numbered by element in the order of the structure's list, and are given only where an element's atoms differ by 0.05 e or more.", "A Bader charge is not an oxidation state: in a salt it's usually smaller, and in an alloy it also counts how the atoms share the space.", "Our own script averages the atoms' charges, and gives any maximum of the density on a bond between two like atoms of a non-metal or metalloid to those atoms.", "The remaining notes are on the crystal's structure and ground state.", "In a crystal of molecules, the gap in r²SCAN+rVV10 was typically 35 to 45% narrower than by G₀W₀ in our tests."], "structure": {"cell": {"a": 7.107, "b": 6.103, "c": 10.294, "beta": 99.34}, "sites": [["C", "2a", 0.0067, 0.0001, 0.0682], ["C", "2a", 0.0017, 0.5, 0.7923], ["C", "2a", 0.058, 0.5159, 0.5076], ["C", "2a", 0.0956, 0.5032, 0.3801], ["C", "2a", 0.1714, 0.481, 0.75], ["C", "2a", 0.2097, 0.9963, 0.0342], ["C", "2a", 0.2024, 0.4715, 0.615], ["C", "2a", 0.2764, 0.4428, 0.3565], ["C", "2a", 0.3842, 0.4126, 0.5898], ["C", "2a", 0.3901, 0.9841, 0.8632], ["C", "2a", 0.4201, 0.3972, 0.4616], ["H", "2a", -0.0144, 0.5377, 0.297], ["H", "2a", 0.0834, 0.0607, 0.4752], ["H", "2a", 0.1325, 0.0081, 0.2744], ["H", "2a", 0.2981, 0.4667, 0.8247], ["H", "2a", 0.301, 0.4314, 0.2555], ["H", "2a", 0.3592, 0.9915, 0.7563], ["H", "2a", 0.4794, 0.1216, 0.9023], ["H", "2a", 0.4607, 0.8304, 0.8955], ["H", "2a", 0.4389, 0.8506, 0.5556], ["H", "2a", 0.4966, 0.3815, 0.6723], ["O", "2a", 0.1309, 0.4998, 0.0206], ["O", "2a", 0.2066, 0.9955, 0.9054], ["O", "2a", 0.3533, 0.9928, 0.116]], "relaxed_in": "r²SCAN+rVV10", "starting_structure": "a measured one from the Crystallography Open Database"}, "values": {"mean_charges_e": {"C": 0.25, "H": 0.08, "O": -1.18}, "charges_of_unlike_sites_e": {"C1": 1.01, "C2": -0.02, "C3": -0.04, "C4": -0.03, "C5": -0.04, "C6": 1.66, "C7": -0.01, "C8": -0.05, "C9": -0.06, "C10": 0.4, "C11": -0.03, "H1": 0.09, "H2": 0.06, "H3": 0.08, "H4": 0.1, "H5": 0.08, "H6": 0.04, "H7": 0.08, "H8": 0.08, "H9": 0.05, "H10": 0.09, "O1": -1.17, "O2": -1.15, "O3": -1.23}, "mean_basin_volumes_Å3": {"C": 9.9, "H": 6.3, "O": 16.2}}, "ground_state": {"method": "r²SCAN+rVV10", "program": "our DFT code", "energy_above_hull_meV_per_atom": 234, "magnetic_order": "none"}, "notes_on_the_results": {"notes": ["The remaining notes are on the crystal's structure and ground state.", "Its volume ends 9% smaller and its cell's b ends 7% shorter than in the measured structure from which it began. The calculation leaves out thermal and zero-point expansion."]}, "run_times": {"this_property": ["Our DFT code, r²SCAN+rVV10 single point with Bader charges (48 atoms, 90 k-points): 44 s on 16 vCPUs (Intel Xeon)."]}}